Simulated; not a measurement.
{"formula": "Y2Pt3In5", "space_group": "Cmc2_1", "property": "plasma frequency and Fermi velocity", "method": {"name": "r²SCAN", "program": "The DFT code and BoltzTraP2 26.3.1", "known_error": "In our tests on 28 metals, its plasma frequencies missed the measured ones by 13% in the median and were mostly too high, most of all in the magnets Fe and FeSn, at 1.7 and 2.6 times the measured."}, "notes": ["BoltzTraP2 interpolated the bands from 651 irreducible k-points. The sums over the Fermi surface are at 300 K, without spin–orbit coupling. The plasma frequency is Drude's, unscreened. All electrons are taken to have one mean free path λ, which isn't calculated. Correlations that make electrons heavier are left out."], "structure": {"cell": {"a": 4.454, "b": 26.557, "c": 7.274}, "sites": [["Y", "4a", 0, 0.0223, 0], ["Y", "4a", 0, 0.325, 0.0817], ["Pt", "4a", 0, 0.1093, 0.7595], ["Pt", "4a", 0, 0.2722, 0.5868], ["Pt", "4a", 0, 0.455, 0.7814], ["In", "4a", 0, 0.0985, 0.3746], ["In", "4a", 0, 0.2078, 0.291], ["In", "4a", 0, 0.2067, 0.8791], ["In", "4a", 0, 0.3765, 0.5237], ["In", "4a", 0, 0.4474, 0.1676]], "relaxed_in": "r²SCAN", "starting_structure": "a calculated one from the Alexandria database"}, "values": {"plasma_frequency_eV": 3.31, "rms_fermi_velocity_1e5_m_per_s": 4.27, "resistivity_times_mean_free_path_1e-16_ohm_m2": 21.1, "lowest_plasma_frequency_eV": 1.64, "highest_plasma_frequency_eV": 4.87, "resistivity_times_mean_free_path_along_best_axis_1e-16_ohm_m2": 10.6, "resistivity_times_mean_free_path_along_worst_axis_1e-16_ohm_m2": 75.3}, "ground_state": {"method": "r²SCAN", "program": "dft", "energy_above_hull_meV_per_atom": 17, "magnetic_order": "none"}, "notes_on_the_results": {"notes": ["The plasma frequency is 4.87 eV along a, 2.52 along c and 1.64 along b, with a root mean square of 3.31. On their own k-mesh, these sums have 0.49 states per eV and atom at the Fermi level.", "The resistivity times λ is 10.6 × 10⁻¹⁶ Ω m² along a, 29.0 along c and 75.3 along b, with a harmonic mean of 21.1."]}, "run_times": {"this_property": ["r²SCAN single point with band energies, 7 runs (20 atoms, 120 k-points): from 52 s (bands at 51 k-points) to 4.0 min (bands at 320 k-points) on 16 vCPUs, summing to 17 min.", "BoltzTraP2, band interpolation and Boltzmann transport, 4 runs (20 atoms, 12 bands): from 4 s (51 irreducible k-points) to 7 s (651 irreducible k-points) on 4 vCPUs (AMD EPYC), summing to 19 s.", "Together these used 4.7 vCPU-hours."]}}